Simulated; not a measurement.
{"step": "CH3OH* → CH2OH* + H*", "covered_by": "(MeCp)*, 3 in the cell, or 1.6 a nm²", "abbreviations": {"MeCp": "methylcyclopentadienyl, C6H7"}, "face": "Ir(211)", "about": "Part of a network of reactions for the thermal atomic layer deposition of Ir on itself. The slab was cut from the crystal at rev-vdW-DF2's lattice (a = 3.859 Å), and is 8.5 Å thick, with its lowest 50% of atoms held. It has (111) terraces three atoms wide, between (100) steps. In rev-vdW-DF2's tests of this slab with Cl, CO and an adatom, a finer k-mesh than the energies' moved an energy of adsorption by up to 0.008 eV (0.4%), a wider cell (where the site was the same) by 0.009 eV (0.5%), and more held layers by 0.02 eV (1.2%), where the percentages are of those energies' mean size.", "method": "Plane-wave PAW DFT in our DFT code. rev-vdW-DF2 made the structures and vibrations, from starts that learned potentials proposed, and r²SCAN+rVV10, optB88-vdW and RPBE are single points on those structures. optB88-vdW is close kin to rev-vdW-DF2, so their agreement shows little. RPBE has no dispersion, so it binds large fragments too weakly, to the slab and to each other. A star marks what is adsorbed. Energies are electronic, with no zero-point energy unless they say so. PET-MAD ran with D3 dispersion. The slab is Ir120, with its lowest 60 atoms held, in a cell of 1.82 nm² by 25 Å, with a dipole correction. Its k-mesh is 2×2 shifted for structures and 2×2 shifted for energies, which are extrapolated from a Gaussian smearing of 0.2 eV. Each energy had a search for lower electronic states. rev-vdW-DF2's also tested for a magnet, and the other methods have spin only where it found one. In a bond or a structure the slab's atoms are marked (s) and the layer's (l), and z is from the slab's highest atom under the layer alone. Atoms count as bonded within 1.22 times the sum of their covalent radii plus 0.1 Å, and hollows of different stacking aren't told apart. Wavenumbers are with the slab held still, so by the reduced mass the stretch of a bond to one of its atoms is too low, by up to about half where that atom is much the lighter. The layer is held still too, so the stretch of a heavy atom's bond to one of its light atoms can be several times too low. The layer's copies are spectators, and whatever the equation names is added to them. Every structure has that same count, which stay whole on the slab but are arranged anew, and its energy is taken against the layer alone, as its own search arranged it, which needn't be the lowest way. What is added can squeeze the spectators into the rest of a small cell, which can cost more than on a wide face at this coverage. Only a metal atom that is added, bare or in a complex, may bond to spectators, and not if one of its ligands is their like. Any other bond to one counts as another species, and so as another step. Whether such a layer would form, or last at a process's temperature, isn't tested here. Each reactant and product is at its lowest found, in a cell of its own with the whole layer.", "the_layer_alone_in_rev-vdW-DF2": {"copies_by_their_bonds": {"C to 1 Ir (×5)": 2, "C to 1 Ir (×4)": 1}}, "search": "The learned potential PET-MAD began 18 scans and 40 guesses with the bonds half made, tried tops in 64 further arrangements of the spectators, and refined the lowest. DFT tried 3 of its lowest paths, and a lower one may exist. Moves between sites, of the spectators too, are taken to be faster than the step.", "known_errors": ["Against 15 barriers of small molecules on Ru, Rh, Ir and NiAl, derived from measurements (three are those of functionals that match molecular beams, one of them RPBE), the mean absolute error was 0.41 eV (46% of the mean size) in rev-vdW-DF2, 0.50 (55%) in r²SCAN+rVV10, 0.35 (39%) in optB88-vdW and 0.16 (18%) in RPBE. On average rev-vdW-DF2 put the 7 from the gas 0.56 eV (77%) too low, the 5 splittings on the surface 0.29 eV (31%) too low and the 3 recombinations 0.28 eV (22%) too high. In rev-vdW-DF2, 29 differences between them of over 0.2 eV (0.87 on average) were 58% off, and 86% had the right sign. So rev-vdW-DF2 missed our pass mark (0.2 eV and 25%, with differences under 50% off and 85% right in sign). RPBE met it. Trends between faces are barely tested. No measured case had a halogen, a precursor or a large ligand, or was on Mo or a silicide.", "That check is of clean faces. Among spectators only two values were checked, water's binding among O on Ru and CO's barrier to burning among O on Rh (with 0.44 of a layer, against the measured 0.5), and the mean absolute error was 0.18 eV (20% of the mean size) in rev-vdW-DF2, 0.33 (37%) in r²SCAN+rVV10, 0.18 (21%) in optB88-vdW and 0.27 (30%) in RPBE. These are too few for a pass.", "A lower arrangement may exist. A fragment that is no step's reactant has seldom had such a start.", "Of 161 random states and tops on covered faces, a search twice as long from another seed found one lower by over 0.1 eV for 29 (18%), by 1.12 eV at most, and only a higher one for 25. It found one for 1 of the 2 that had none.", "In 14 random cases with no spin in the narrower cells, VASP's r²SCAN+rVV10 gave the saddles' heights over their two ends within 0.008 eV of this program's on average (1.0% of their mean size), and 0.04 eV at worst."], "outcome": "The top is a saddle that was converged on DFT's forces, with a negative curvature along its mode. DFT relaxations from its two sides gave the structures before and after it. Those could stop at 0.05 eV/Å, so either may be a shelf and no true minimum.", "top_above_the_reactants_eV": {"covered": {"rev-vdW-DF2": 0.6, "r²SCAN+rVV10": 0.52, "optB88-vdW": 0.69, "RPBE": 0.64, "range": "0.17 eV, 28% of their mean size (0.17 eV without RPBE)"}, "clean": {"rev-vdW-DF2": 0.46, "r²SCAN+rVV10": 0.39, "optB88-vdW": 0.56, "RPBE": 0.56}}, "top_above_the_free_molecule_eV": {"covered": {"rev-vdW-DF2": -0.19, "r²SCAN+rVV10": -0.46, "optB88-vdW": -0.13, "RPBE": 0.58, "range": "1.04 eV, 306% of their mean size (0.33 eV without RPBE)", "signs": "differ, but only by RPBE's"}, "clean": {"rev-vdW-DF2": -0.46, "r²SCAN+rVV10": -0.72, "optB88-vdW": -0.37, "RPBE": 0.29}}, "top_above_the_products_eV": {"covered": {"rev-vdW-DF2": 1.27, "r²SCAN+rVV10": 1.35, "optB88-vdW": 1.26, "RPBE": 1.31, "range": "0.09 eV, 7% of their mean size (0.09 eV without RPBE)"}, "clean": {"rev-vdW-DF2": 1.25, "r²SCAN+rVV10": 1.32, "optB88-vdW": 1.25, "RPBE": 1.21}}, "reaction_energy_eV": {"covered": {"rev-vdW-DF2": -0.67, "r²SCAN+rVV10": -0.83, "optB88-vdW": -0.57, "RPBE": -0.67, "range": "0.26 eV, 38% of their mean size (0.26 eV without RPBE)", "signs": "agree"}, "clean": {"rev-vdW-DF2": -0.79, "r²SCAN+rVV10": -0.92, "optB88-vdW": -0.69, "RPBE": -0.65}}, "rise_of_the_top_from_the_clean_face_eV": {"rev-vdW-DF2": 0.26, "r²SCAN+rVV10": 0.26, "optB88-vdW": 0.24, "RPBE": 0.28, "range": "0.04 eV, 15% of their mean size (0.02 eV without RPBE)", "signs": "agree"}, "rates": {"about": "By transition-state theory, at kT/h over the highest in free energy of the top and the two sides, with no tunnelling, diffusion or count of equivalent paths. Where two fragments meet, a constant is per site, and is to be multiplied by both coverages. The adsorbate's atoms vibrate harmonically on a rigid slab, with imaginary modes and those under 50 cm⁻¹ raised to that, which understates the entropy of what is loosely bound. They leave out the layer's own vibrations and the entropy of its arrangements.", "°C": [200, 300, 400], "forward": {"rev-vdW-DF2_zero_point_change_to_the_top_eV": -0.13, "rev-vdW-DF2_prefactor_over_the_top_at_300_°C_per_s": "2.0e+12", "log10_rate_constant_per_s": {"rev-vdW-DF2": [7.2, 8.1, 8.8], "r²SCAN+rVV10": [8.1, 8.9, 9.4], "optB88-vdW": [6.3, 7.3, 8.1], "RPBE": [6.8, 7.8, 8.5], "range": [1.8, 1.6, 1.3], "range_without_RPBE": [1.8, 1.6, 1.3]}}, "backward": {"rev-vdW-DF2_zero_point_change_to_the_top_eV": 0.01, "rev-vdW-DF2_prefactor_over_the_top_at_300_°C_per_s": "1.1e+13", "log10_rate_constant_per_s": {"rev-vdW-DF2": [-0.6, 1.9, 3.6], "r²SCAN+rVV10": [-1.4, 1.1, 2.9], "optB88-vdW": [-0.4, 2.0, 3.6], "RPBE": [-1.1, 1.5, 3.2], "range": [1.0, 0.9, 0.7], "range_without_RPBE": [1.0, 0.9, 0.7]}}, "from_the_gas": {"about": "Of an ideal gas that is trapped at every collision, and then either leaves or takes this step, on 15 sites a nm². It assumes a free way to where the path begins, which may be a ready hole in the layer, so the real chance may be orders of magnitude lower.", "collisions_per_site_and_s_at_10_Pa": [14000.0, 13000.0, 12000.0], "log10_chance_per_collision_if_the_way_in_is_free": {"rev-vdW-DF2": [-1.4, -1.7, -2.0], "r²SCAN+rVV10": [0.0, -0.1, -0.3], "optB88-vdW": [-2.0, -2.2, -2.4], "RPBE": [-9.5, -8.5, -7.7], "range": [9.5, 8.4, 7.4], "range_without_RPBE": [2.0, 2.1, 2.1]}}}, "in_rev-vdW-DF2": {"apart": {"CH3OH*": "O to 1 Ir", "CH2OH*": "C to 1 Ir; O to 1 Ir", "H*": "H to 2 Ir"}, "along_the_path": {"before": {"eV_against_the_top_on_the_structures_mesh": -0.48, "parting_C1–H4_Å": 1.1, "bonded": "O to 1 Ir"}, "top": {"eV_against_the_top_on_the_structures_mesh": 0.0, "parting_C1–H4_Å": 1.39, "bonded": "C to 1 Ir; H to 1 Ir; O to 1 Ir"}, "after": {"eV_against_the_top_on_the_structures_mesh": -1.15, "parting_C1–H4_Å": 2.48, "bonded": "C to 1 Ir; H to 2 Ir; O to 1 Ir"}}, "at_the_top": {"bonds_to_the_slab_Å": {"C1–Ir(s)": [2.29], "H4–Ir(s)": [1.66], "O5–Ir(s)": [2.33]}, "own_bonds_Å": {"C1–H2": 1.1, "C1–H3": 1.1, "C1–H4": 1.39, "C1–O5": 1.45, "O5–H6": 0.98}, "bader_charge_e": 0.02, "bader_charges_e": {"C1": 0.32, "H2": 0.1, "H3": 0.04, "H4": 0.03, "O5": -1.02, "H6": 0.56}, "work_function_eV": {"the_layer_alone": 4.12, "with_it": 3.82}, "wavenumbers_cm-1": "694i 57 141 161 261 440 498 571 882 901 1072 1204 1299 1408 2021 2926 3028 3547", "to_the_nearest_spectators_Å": ["O5–H(l) 2.60", "H4–H(l) 3.01", "H2–H(l) 3.73"], "structure_Å": "C1 0.00 0.00 2.07; H2 1.04 0.25 1.85; H3 -0.04 -0.52 3.04; H4 -0.81 -1.00 1.55; O5 -0.74 1.24 2.15; H6 -1.68 1.03 2.30; Ir(s) -0.36 -0.82 -0.04; Ir(s) -0.90 1.87 -0.09; H(l) -0.03 3.68 2.73; H(l) -3.22 -2.76 1.21; H(l) 4.28 2.09 2.12"}}, "notes": ["Some of the clean face's values are from a cell of another width."], "doubts": ["The barrier to getting through the layer from the gas has no estimate here, and may be what limits this step.", "Some of these results are doubtful; see the notes after them."], "notes_on_the_results": {"doubts": ["In rev-vdW-DF2 1 of 4 starts of CH2OH* on the clean face didn't stay as they were. The lowest of those became CHOH* + H*, 0.53 eV below the given state, which may be short-lived."]}, "run_times": ["a search for a fragment's layers with the learned potential PET-MAD (224 atoms): 5,634 s on 16 vCPUs (AMD EPYC).", "anneals by molecular dynamics, and relaxations with a learned potential, and not DFT (159 atoms): 67 s on one shared H100.", "relaxations with a learned potential, and not DFT (159 atoms): 1 s on one shared H100.", "rev-vdW-DF2 relaxation of a slab in our DFT code, 4 runs (159 atoms): 487 to 920 s each on 16 vCPUs (AMD EPYC).", "rev-vdW-DF2 single point on a slab in our DFT code, with a search for lower electronic states, 4 runs (159 to 165 atoms): 77 to 511 s each on 16 vCPUs (AMD EPYC).", "a search for a fragment's poses with the learned potential PET-MAD (126 atoms): 439 s on 16 vCPUs (AMD EPYC).", "a search for a step's saddles with the learned potential PET-MAD, 2 runs (126 to 165 atoms): 2,066 to 3,178 s each on 16 vCPUs (Intel Xeon).", "a search for a fragment's poses among spectators with the learned potential PET-MAD (165 atoms): 688 s on 16 vCPUs (AMD EPYC).", "rev-vdW-DF2 search for a saddle and its ends in our DFT code, with the learned potential PET-MAD choosing the steps (165 atoms): 4,510 s on 16 vCPUs (Intel Xeon).", "r²SCAN+rVV10 single point on a slab in our DFT code, with a search for lower electronic states, 2 runs (159 to 165 atoms): 339 to 894 s each on 16 vCPUs (AMD EPYC, Intel Xeon).", "optB88-vdW single point on a slab in our DFT code, with a search for lower electronic states, 2 runs (159 to 165 atoms): 103 to 210 s each on 16 vCPUs (AMD EPYC, Intel Xeon).", "RPBE single point on a slab in our DFT code, with a search for lower electronic states, 2 runs (159 to 165 atoms): 82 to 108 s each on 16 vCPUs (AMD EPYC, Intel Xeon).", "rev-vdW-DF2 force constants of an adsorbate by finite differences in our DFT code (165 atoms): 1,457 s on 16 vCPUs (AMD EPYC)."]}